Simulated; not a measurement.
{"formula": "C16H13N3O5S", "space_group": "P-1", "property": "spin–orbit splittings at the band edges", "method": {"name": "r²SCAN with spin–orbit coupling", "program": "dft", "known_error": "In our tests on 11 semiconductors with no atom heavier than tellurium, r²SCAN's split-off energies were typically 5% under the measured ones (in Carrier and Wei, arXiv:cond-mat/0403409), while its gaps are usually too narrow, and its spin splittings have had only one test against measurement (Sakano et al., arXiv:1205.3005)."}, "notes": ["The bands, and so the gap, were made self-consistent with spin–orbit coupling, with no atom moved.", "The crystal has an inversion, which with time reversal keeps every level twofold, so no band's spins are split.", "Coordinates of k are in the reciprocal axes of the conventional cell.", "The remaining notes are on the crystal's structure and ground state.", "In a crystal of molecules, the gap in r²SCAN+rVV10 was typically 35 to 45% narrower than by G₀W₀ in our tests."], "values": {"r²SCAN_gap_without_the_coupling_eV": 2.37, "r²SCAN_gap_with_the_coupling_eV": 2.37, "valence_top_at": "zone-boundary point k = (0, 0.5, 0.5)", "conduction_bottom_at": "zone-boundary point k = (0.5, 0, 0)", "valence_spin_splitting_meV": 0, "valence_spin_splitting_coefficient_α_eV_Å": 0, "conduction_spin_splitting_meV": 0, "conduction_spin_splitting_coefficient_α_eV_Å": 0}, "structure": {"cell": {"a": 5.82, "b": 7.24, "c": 17.636, "alpha": 78.03, "beta": 88.53, "gamma": 84.35}, "sites": [["C", "2i", 0.0109, 0.4071, 0.1867], ["C", "2i", 0.0213, 0.9079, 0.1399], ["C", "2i", 0.0773, 0.2543, 0.5022], ["C", "2i", 0.0731, 0.8345, 0.4439], ["C", "2i", 0.0779, 0.6128, 0.883], ["C", "2i", 0.1113, 0.643, 0.7444], ["C", "2i", 0.1504, 0.2123, 0.6597], ["C", "2i", 0.1654, 0.1823, 0.7445], ["C", "2i", 0.1603, 0.1335, 0.9015], ["C", "2i", 0.269, 0.3225, 0.5284], ["C", "2i", 0.2905, 0.6861, 0.8817], ["C", "2i", 0.3055, 0.3035, 0.6072], ["C", "2i", 0.3253, 0.7131, 0.7453], ["C", "2i", 0.3547, 0.1974, 0.8612], ["C", "2i", 0.3599, 0.2207, 0.7811], ["C", "2i", 0.4154, 0.7389, 0.8139], ["H", "2i", 0.015, 0.4267, 0.0632], ["H", "2i", 0.0436, 0.2692, 0.4412], ["H", "2i", 0.0383, 0.6271, 0.6906], ["H", "2i", 0.1427, 0.926, 0.3295], ["H", "2i", 0.1735, 0.9635, 0.1102], ["H", "2i", 0.1746, 0.4657, 0.1878], ["H", "2i", 0.15, 0.1168, 0.9639], ["H", "2i", 0.2258, 0.8932, 0.4585], ["H", "2i", 0.3895, 0.3899, 0.4863], ["H", "2i", 0.4501, 0.362, 0.628], ["H", "2i", 0.4229, 0.1998, 0.1854], ["H", "2i", 0.4981, 0.2313, 0.8921], ["H", "2i", 0.51, 0.2693, 0.7483], ["O", "2i", 0.2782, 0.6616, 0.0144], ["O", "2i", 0.3343, 0.8068, 0.5951], ["O", "2i", 0.3552, 0.4161, 0.3394], ["O", "2i", 0.375, 0.0827, 0.3316], ["O", "2i", 0.4276, 0.221, 0.0484], ["N", "2i", 0.0212, 0.8828, 0.2168], ["N", "2i", 0.0318, 0.853, 0.3683], ["N", "2i", 0.3871, 0.7104, 0.9539], ["S", "2i", 0.4961, 0.7601, 0.6593]], "relaxed_in": "r²SCAN+rVV10", "starting_structure": "a measured one from the Crystallography Open Database"}, "ground_state": {"method": "r²SCAN+rVV10", "program": "dft", "energy_above_hull_meV_per_atom": 313, "magnetic_order": "none"}, "notes_on_the_results": {"notes": ["Without the coupling, neither edge is a threefold level that lies clear of the other bands, so no split-off energy is given.", "The remaining notes are on the crystal's structure and ground state.", "Its volume ends 7% smaller than in the measured structure from which it began. The calculation leaves out thermal and zero-point expansion."]}, "run_times": {"this_property": ["r²SCAN single point, 2 runs (76 atoms): 25 s (16 k-points) and 37 s (60 k-points) on 16 vCPUs (Intel Xeon).", "r²SCAN single point with band energies, 2 runs (76 atoms, 16 k-points): 15 s (bands at 29 k-points) and 19 s (bands at 59 k-points) on 16 vCPUs (AMD EPYC).", "r²SCAN+SOC single point with band energies (76 atoms, 16 k-points, with a search for the band edges over many further k-points): 90 s on 16 vCPUs (Intel Xeon).", "Together these used 50 vCPU-minutes."]}}